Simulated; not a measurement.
{"formula": "Ti6CoTe2", "space_group": "P-62m", "property": "magnetic ground state among collinear orders", "method": {"name": "r²SCAN", "program": "dft", "known_error": "On metals of V to Ni other than oxides and halides in our tests, it told rightly whether a magnet has a net moment or is an antiferromagnet in 82 of 96, made strong magnets' net moments 14% too large on average, and gave moments to 13 of 22 that have no magnetic order. Its competing phases and elements may have used one too. Put on one zero, their energies agreed within 0.13 meV per atom in nine of ten, but about one magnetic run in fifty ended in another state."}, "notes": ["The values leave out spin–orbit coupling."], "values": {"magnetic_order": "none", "kind_of_order_is_decided_in_this_method": true, "net_moment_μB_per_formula_unit": 0.0}, "structure": {"cell": {"a": 7.209, "c": 3.447}, "sites": [["Ti", "3f", 0.3972, 0, 0], ["Ti", "3g", 0.7646, 0, 0.5], ["Co", "1a", 0, 0, 0], ["Te", "2d", "1/3", "2/3", 0.5]], "relaxed_in": "r²SCAN", "starting_structure": "a calculated one from the Open Quantum Materials Database"}, "ground_state": {"method": "r²SCAN", "program": "dft", "energy_above_hull_meV_per_atom": 26}, "notes_on_the_results": {"notes": ["No lower state came from starting with parallel or opposed spins. The first, coarse run had moments, which died in the relaxation."]}}